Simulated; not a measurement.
{"formula": "Ag4ZnIn7", "space_group": "P-3m1", "property": "relaxed structure and formation energy", "method": {"name": "r²SCAN", "program": "dft", "known_error": "On alloys and other crystals with few anions or none in our tests, it missed measured formation enthalpies by 0.05 eV per atom and volumes by 1.5% on average. Its competing phases and elements may have used any of our builds. Put on one zero, their energies agreed within 0.13 meV per atom in nine of ten, but about one magnetic run in fifty ended in another state."}, "notes": ["The hull is built from a list of measured and predicted phases of these elements, in the same method. Most of those were relaxed by a learned potential and then loosely by DFT, which in a few left the potential's cell as it was.", "In our tests the cohesive energies of 22 transition metals missed by 0.4 eV per atom on average, and a compound carries its elements' errors in proportion.", "The states at the Fermi level are averaged over about 0.1 eV.", "A label such as Ag1 counts that element's sites, in the structure's order.", "The formation energy is relative to fcc Ag, hcp Zn and tetragonal In.", "Our list of phases has no other structure of this formula, so none was compared."], "values": {"formation_energy_eV_per_atom": 0.018, "energy_above_hull_meV_per_atom": 82, "cohesive_energy_eV_per_atom": 2.46, "band_gap_eV": 0.0, "states_at_fermi_level_per_eV_per_atom": 0.35, "unenhanced_sommerfeld_coefficient_mJ_per_K2_per_mol_of_atoms": 0.82, "density_g_per_cm3": 8.35, "volume_Å3_per_atom": 21.55, "magnetic_order": "none", "dimensions_of_bonding": 3, "is_polar": false, "nearest_neighbours_Å": {"Zn–In": 2.88, "Ag–In": 2.92}, "neighbours": {"Ag1 and Ag2": "6 In at 2.92 to 2.94 Å and 6 Ag at 3.32 Å [cuboctahedron]", "Zn": "6 In at 2.88 Å and 6 Zn at 3.32 Å [distorted cuboctahedron]", "In1": "6 Ag at 2.94 Å and 6 In at 3.32 Å [cuboctahedron]", "In2 and In3": "3 Ag at 2.92 Å and 9 In at 3.19 to 3.32 Å [cuboctahedron]", "In4": "3 Zn at 2.88 Å, 3 Ag at 2.93 Å and 6 In at 3.32 Å [cuboctahedron]"}, "lowest_mixture_of_other_formulas": [{"formula": "AgIn2", "space_group": "Fm-3m", "share_of_atoms": 0.875, "formation_energy_eV_per_atom": -0.066, "structure_is_by_analogy": true}, {"formula": "AgZn2", "space_group": "Fd-3m", "share_of_atoms": 0.125, "formation_energy_eV_per_atom": -0.048, "structure_is_by_analogy": true}], "energy_above_that_mixture_meV_per_atom": 82}, "structure": {"cell": {"a": 3.321, "c": 27.072}, "sites": [["Ag", "2d", "1/3", "2/3", 0.161], ["Ag", "2d", "1/3", "2/3", 0.4177], ["Zn", "1a", 0, 0, 0], ["In", "1b", 0, 0, 0.5], ["In", "2c", 0, 0, 0.2422], ["In", "2d", "1/3", "2/3", 0.6638], ["In", "2d", "1/3", "2/3", 0.9206]], "relaxed_in": "r²SCAN", "before_relaxation": {"source": "a guess, made by putting other elements into a known structure and scaling its cell", "space_group": "P-3m1", "cell": {"a": 3.234, "c": 29.325}, "sites": [["Ag", "2d", "1/3", "2/3", 0.1635], ["Ag", "2d", "1/3", "2/3", 0.4158], ["Zn", "1a", 0, 0, 0], ["In", "1b", 0, 0, 0.5], ["In", "2c", 0, 0, 0.2473], ["In", "2d", "1/3", "2/3", 0.6684], ["In", "2d", "1/3", "2/3", 0.9201]]}}, "notes_on_the_results": {"notes": ["DFT reaches this structure both by itself and after a learned potential has taken the relaxation's first steps. No distortion of lower symmetry was looked for, except any that an order of spins or orbitals brings, so the crystal may be unstable against one.", "The AgIn₂ in the mixture lies 19 meV per atom below a measured form, which is in space group I4/mcm (COD 1509415).", "No lower state came from starting with parallel spins."]}, "run_times": {"relaxation_and_ground_state": ["The learned potential PET-MAD, first guess at the structure, which DFT may not use (12 atoms): 16 s on 4 vCPUs (AMD EPYC).", "r²SCAN single point, 6 runs (12 atoms): from 8 s (144 k-points, light settings) to 23 s (441 k-points) on 4 vCPUs (AMD EPYC), summing to 95 s.", "r²SCAN relaxation (12 atoms, 225 k-points, 6 steps): 14 s on 16 vCPUs (AMD EPYC).", "r²SCAN relaxation, 2 runs (12 atoms): 17 s (64 k-points, 4 steps) and 24 s (81 k-points, 7 steps) on 4 vCPUs (AMD EPYC).", "r²SCAN single point with band energies (12 atoms, 225 k-points, bands at 102 k-points): 14 s on 16 vCPUs (AMD EPYC).", "Together these used 18 vCPU-minutes."]}}